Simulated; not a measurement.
{"film": "amorphous Ga₂O₃", "defect": "one N in place of an O", "method": "Plane-wave PAW DFT in our DFT code, at the one k-point (¼, ¼, ¼) and at the film's own fixed lattice. r²SCAN found the structures, with the middle of a smooth cutoff at 330 eV in the searches and then at 540 eV. HSE06, DD-PBE0 and HISS are single points at those structures, at 510 eV. DD-PBE0 has 1/ε∞ = 0.307 of exact exchange, by the film's calculated ε∞, and HISS is a double range-separated hybrid. An even number of electrons was relaxed without spin, and then tested for a lower magnetic state in r²SCAN, but not in the hybrids. \"HSE06, relaxed\" is no single point, but has each structure converged again in HSE06. At each charge DFT relaxed starting structures about the site. Where a first round of those gave a form of the wanted sort, with an even number of electrons, a learned potential proposed more. The lowest form of that sort was taken, which needn't be the lowest in the cell. Where hops were searched, it then settled, step by step, into any lower minimum that it reaches with its charge kept, either over less than 0.2 eV or, if that minimum is no hop away, by a way no higher than its lowest hop. The film wasn't annealed about it. At −1 it's the ion N³⁻ at the chosen O's site, or within 2.5 Å of it. At 0 that N has one hole, and at +1 it's bonded to a neighbouring O, wherever the two then lie. A lone N with two holes, or one that is bonded to several O, wasn't searched. A single hole counts as trapped if two atoms have at least 0.45 of its spin in r²SCAN, by Hirshfeld's moments. r²SCAN tends to spread a hole, and to distort the film too little about it. It may find none where a hybrid would, and the hybrids' single points may bind one too weakly. That, or a missed form, would make the correlation energy U too low. A formation energy has the Fermi level at the same method's conduction edge, counts N from ½N₂ and O from ½O₂ at rest, and has Kumagai and Oba's correction for a charge's images. A level (q/q′) is the Fermi level at which those charges' lowest forms tie. Unless they say otherwise, levels are counted from the same method's conduction edge in the perfect cell, with its atoms at rest, so a positive one is in the band. The valence edge is that cell's highest filled level, and a level under it means that the holes would rather be in the band. Two charges' forms may lie at different places, and what is calculated from both then includes the energy of that move. A site that has no such form, as one that traps nothing, has no value. Two sites that lead to one form count once. Each quantity is over the sites that have it in all the methods shown, if there are at least four, and a method that lacks over a fifth of its sites isn't shown. Any groups are by the metals about the defect's anion, or for a level or a filling about the O that was taken out.", "film's_making": "The film is modelled by 8 cubic, periodic and stoichiometric cells of 180 atoms, with no surface and no hydrogen of their own. A learned potential cooled each from a melt, at 10 K/ps from 1,900 to 700 K, at no pressure. r²SCAN relaxed the cells to zero pressure, though a cube keeps a shear stress of about 1 GPa, and aged them: it put a vacancy (neutral, and +2) or a proton at each O, or a hydride beside each metal atom, relaxed, undid that and relaxed again, and kept any form that was over 0.04 eV lower with no O–O or metal–metal bond. A wider search can still find lower ones. A sputtered or ALD film isn't made so, and its structure may differ.", "known_errors": {"levels": "At 30 sites of ten such defects in three compositions, r²SCAN's search was repeated with up to twice the starts and other random shakes. Of their 55 forms, 51 kept their energy within 0.05 eV. The other four differed by 0.3 to 0.5 eV (20 to 35% of r²SCAN's mean gap), two each way, so a search can miss a lower form. In cells four times as large, relaxed again in r²SCAN at the lower cutoff and with no new search, 55 formation energies moved by 0.13 eV, and 39 levels by 0.12 (root mean squares; both about 9% of that gap). Those of charged added O, of two holes and of two trapped electrons moved by up to 0.5. At the same structures, 16 r²SCAN levels differed in VASP by 0.04 eV, and 47 formation energies by 0.08 (root mean squares; 3 and 6% of that gap). From each method's conduction edge, 27 two-electron levels of added O, and of N, F or Cl in an O's place, lay on average 0.60 eV higher in r²SCAN than in the RPA with G₀W₀'s edge, and 0.42 higher in HSE06 (20 and 14% of G₀W₀'s gap). DD-PBE0's and HISS's differed from the RPA's by 2 and 4% of it (root mean squares)."}, "lab_check": {"levels": "No energy or level of this defect in an amorphous film was compared with a measurement, so those and their trends with composition are unchecked. In crystals, the enthalpies of making Zn₃N₂, GaN and InN from their metals' oxides and N₂, with O₂ given off, were compared with measured ones, at 298 K and with r²SCAN's harmonic modes. HSE06's were 8% too low (0.39 eV for each N; a root mean square), which misses our bar of 0.2 eV, DD-PBE0's 8%, r²SCAN's 6% and HISS's 3%. HSE06's changes between metals were off by 22% of the measured changes, within our bar of 50%. In crystalline ZnO, the (0/−1) level's depth under the conduction edge was compared with a measured optical threshold. HSE06's was 45% too shallow (0.95 eV), which misses our bar of 0.3 eV, r²SCAN's 72%, DD-PBE0's 30% and HISS's 27%, though a threshold can overstate a level's depth. There HSE06 puts most of the neutral form's hole on N, as is observed. The level's change between oxides is unchecked. HSE06's gap of amorphous InGaZnO₄ is 21% under measured ones, and DD-PBE0's and HISS's are 8 to 9% over."}, "density_g/cm³": 5.26, "sites": "16 in 8 cells, each an O that was chosen at random, apart from its cell's others", "of_which_are_in_a_lower_form_of_their_cell,_to_which_the_defect_led,_and_needn't_be_typical": 1, "mean_gap_eV": {"r²SCAN": 2.4, "HSE06": 3.55, "DD-PBE0": 4.85, "HISS": 4.61, "HSE06, relaxed": 3.59}, "sites_with_a_form_from_r²SCAN's_search,_by_charge": {"+1": 16, "0": 16, "−1": 16}, "sites_with_both_even_charges,_by_the_stablest_at_the_conduction_edge": {"r²SCAN": {"−1": 16}, "HSE06": {"−1": 16}, "DD-PBE0": {"−1": 16}, "HISS": {"−1": 16}, "HSE06, relaxed": {"−1": 16}}, "the level (+1/−1) from the conduction edge, in eV": {"sites": 16, "mean": {"r²SCAN": -1.34, "HSE06": -1.57, "DD-PBE0": -2.12, "HISS": -2.02, "HSE06, relaxed": -1.59}, "standard_deviation": {"r²SCAN": 0.25, "HSE06": 0.25, "DD-PBE0": 0.25, "HISS": 0.26, "HSE06, relaxed": 0.25}, "least": {"r²SCAN": -1.79, "HSE06": -1.99, "DD-PBE0": -2.57, "HISS": -2.52, "HSE06, relaxed": -2.0}, "most": {"r²SCAN": -0.95, "HSE06": -1.18, "DD-PBE0": -1.75, "HISS": -1.62, "HSE06, relaxed": -1.21}}, "the level (+1/0) from the conduction edge, in eV": {"sites": 16, "mean": {"r²SCAN": -1.5, "HSE06": -1.6, "DD-PBE0": -2.2, "HISS": -2.18, "HSE06, relaxed": -1.62}, "standard_deviation": {"r²SCAN": 0.5, "HSE06": 0.51, "DD-PBE0": 0.52, "HISS": 0.54, "HSE06, relaxed": 0.51}, "least": {"r²SCAN": -2.25, "HSE06": -2.4, "DD-PBE0": -3.03, "HISS": -3.07, "HSE06, relaxed": -2.41}, "most": {"r²SCAN": -0.44, "HSE06": -0.54, "DD-PBE0": -1.15, "HISS": -1.17, "HSE06, relaxed": -0.56}}, "the level (0/−1) from the conduction edge, in eV": {"sites": 16, "mean": {"r²SCAN": -1.18, "HSE06": -1.54, "DD-PBE0": -2.05, "HISS": -1.86, "HSE06, relaxed": -1.56}, "standard_deviation": {"r²SCAN": 0.22, "HSE06": 0.21, "DD-PBE0": 0.2, "HISS": 0.2, "HSE06, relaxed": 0.2}, "least": {"r²SCAN": -1.49, "HSE06": -1.84, "DD-PBE0": -2.35, "HISS": -2.16, "HSE06, relaxed": -1.86}, "most": {"r²SCAN": -0.75, "HSE06": -1.2, "DD-PBE0": -1.71, "HISS": -1.49, "HSE06, relaxed": -1.23}}, "the level (+1/−1) over the valence edge, in eV": {"sites": 16, "mean": {"r²SCAN": 1.05, "HSE06": 1.98, "DD-PBE0": 2.73, "HISS": 2.59, "HSE06, relaxed": 1.99}, "standard_deviation": {"r²SCAN": 0.28, "HSE06": 0.28, "DD-PBE0": 0.28, "HISS": 0.29, "HSE06, relaxed": 0.28}, "least": {"r²SCAN": 0.73, "HSE06": 1.64, "DD-PBE0": 2.36, "HISS": 2.12, "HSE06, relaxed": 1.62}, "most": {"r²SCAN": 1.55, "HSE06": 2.49, "DD-PBE0": 3.23, "HISS": 3.07, "HSE06, relaxed": 2.5}}, "the level (+1/0) over the valence edge, in eV": {"sites": 16, "mean": {"r²SCAN": 0.89, "HSE06": 1.95, "DD-PBE0": 2.65, "HISS": 2.42, "HSE06, relaxed": 1.96}, "standard_deviation": {"r²SCAN": 0.52, "HSE06": 0.53, "DD-PBE0": 0.54, "HISS": 0.56, "HSE06, relaxed": 0.53}, "least": {"r²SCAN": 0.2, "HSE06": 1.18, "DD-PBE0": 1.82, "HISS": 1.41, "HSE06, relaxed": 1.17}, "most": {"r²SCAN": 2.06, "HSE06": 3.13, "DD-PBE0": 3.83, "HISS": 3.56, "HSE06, relaxed": 3.14}}, "the level (0/−1) over the valence edge, in eV": {"sites": 16, "mean": {"r²SCAN": 1.22, "HSE06": 2.02, "DD-PBE0": 2.81, "HISS": 2.75, "HSE06, relaxed": 2.02}, "standard_deviation": {"r²SCAN": 0.25, "HSE06": 0.23, "DD-PBE0": 0.22, "HISS": 0.22, "HSE06, relaxed": 0.23}, "least": {"r²SCAN": 0.82, "HSE06": 1.66, "DD-PBE0": 2.49, "HISS": 2.47, "HSE06, relaxed": 1.69}, "most": {"r²SCAN": 1.77, "HSE06": 2.47, "DD-PBE0": 3.27, "HISS": 3.23, "HSE06, relaxed": 2.48}}, "the correlation energy U, which is the second electron's level less the first's, in eV": {"sites": 16, "mean": {"r²SCAN": 0.32, "HSE06": 0.06, "DD-PBE0": 0.15, "HISS": 0.33, "HSE06, relaxed": 0.06}, "standard_deviation": {"r²SCAN": 0.58, "HSE06": 0.6, "DD-PBE0": 0.61, "HISS": 0.63, "HSE06, relaxed": 0.59}, "least": {"r²SCAN": -1.02, "HSE06": -1.29, "DD-PBE0": -1.19, "HISS": -0.99, "HSE06, relaxed": -1.29}, "most": {"r²SCAN": 1.13, "HSE06": 0.92, "DD-PBE0": 1.08, "HISS": 1.42, "HSE06, relaxed": 0.91}}, "the formation energy at charge +1, in eV": {"sites": 16, "mean": {"r²SCAN": 6.13, "HSE06": 6.31, "DD-PBE0": 6.92, "HISS": 6.96, "HSE06, relaxed": 6.33}, "standard_deviation": {"r²SCAN": 0.4, "HSE06": 0.41, "DD-PBE0": 0.41, "HISS": 0.42, "HSE06, relaxed": 0.41}, "least": {"r²SCAN": 5.32, "HSE06": 5.51, "DD-PBE0": 6.14, "HISS": 6.24, "HSE06, relaxed": 5.53}, "most": {"r²SCAN": 6.74, "HSE06": 6.93, "DD-PBE0": 7.55, "HISS": 7.61, "HSE06, relaxed": 6.99}}, "the formation energy at charge 0, in eV": {"sites": 16, "mean": {"r²SCAN": 4.63, "HSE06": 4.71, "DD-PBE0": 4.71, "HISS": 4.77, "HSE06, relaxed": 4.71}, "standard_deviation": {"r²SCAN": 0.2, "HSE06": 0.21, "DD-PBE0": 0.21, "HISS": 0.24, "HSE06, relaxed": 0.2}, "least": {"r²SCAN": 4.16, "HSE06": 4.26, "DD-PBE0": 4.26, "HISS": 4.32, "HSE06, relaxed": 4.25}, "most": {"r²SCAN": 4.97, "HSE06": 5.04, "DD-PBE0": 5.04, "HISS": 5.16, "HSE06, relaxed": 5.03}}, "the formation energy at charge −1, in eV": {"sites": 16, "mean": {"r²SCAN": 3.45, "HSE06": 3.17, "DD-PBE0": 2.67, "HISS": 2.91, "HSE06, relaxed": 3.14}, "standard_deviation": {"r²SCAN": 0.31, "HSE06": 0.3, "DD-PBE0": 0.3, "HISS": 0.33, "HSE06, relaxed": 0.3}, "least": {"r²SCAN": 2.98, "HSE06": 2.68, "DD-PBE0": 2.16, "HISS": 2.35, "HSE06, relaxed": 2.66}, "most": {"r²SCAN": 4.06, "HSE06": 3.81, "DD-PBE0": 3.33, "HISS": 3.61, "HSE06, relaxed": 3.79}, "HSE06's_mean_by_the_metals": {"Ga3": "3.18 at 10 sites", "Ga4": "3.16 at 6 sites"}}, "the energy of filling the same site's vacancy from ½N₂, from charge 0 to −1, with electrons at the conduction edge, in eV": {"sites": 14, "mean": {"r²SCAN": -0.68, "HSE06": -0.77, "DD-PBE0": -1.38, "HISS": -1.39, "HSE06, relaxed": -0.8}, "standard_deviation": {"r²SCAN": 0.52, "HSE06": 0.49, "DD-PBE0": 0.47, "HISS": 0.45, "HSE06, relaxed": 0.48}, "least": {"r²SCAN": -1.34, "HSE06": -1.41, "DD-PBE0": -2.0, "HISS": -1.96, "HSE06, relaxed": -1.43}, "most": {"r²SCAN": 0.23, "HSE06": 0.17, "DD-PBE0": -0.41, "HISS": -0.39, "HSE06, relaxed": 0.14}}, "the energy of filling the same site's vacancy from ½N₂, from charge +2 to −1, with electrons at the conduction edge, in eV": {"sites": 13, "mean": {"r²SCAN": -1.79, "HSE06": -2.39, "DD-PBE0": -4.05, "HISS": -3.77, "HSE06, relaxed": -2.48}, "standard_deviation": {"r²SCAN": 0.81, "HSE06": 0.79, "DD-PBE0": 0.79, "HISS": 0.81, "HSE06, relaxed": 0.8}, "least": {"r²SCAN": -3.4, "HSE06": -3.96, "DD-PBE0": -5.57, "HISS": -5.25, "HSE06, relaxed": -4.03}, "most": {"r²SCAN": -0.38, "HSE06": -1.16, "DD-PBE0": -2.81, "HISS": -2.57, "HSE06, relaxed": -1.24}}}